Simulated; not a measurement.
{"formula": "RuO2", "space_group": "P4_2/mnm", "property": "relaxed structure and ground state", "method": {"name": "RPBE", "program": "dft", "in_general": "The crystal is relaxed with density functional theory in a plane-wave PAW code, using RPBE, a GGA functional, with spin. DFT starts from a learned potential's guess (PET-MAD or PET-OMat) where that lies near the starting structure, and from the starting structure too where the guess goes far. A few collinear magnetic orders are tried wherever a moment survives, and the relaxation keeps the starting symmetry unless such an order lowers it. All this is at 0 K, for perfectly ordered crystals, without zero-point energy, spin–orbit coupling, a Hubbard U or long-range dispersion forces."}, "values": {"volume_Å3_per_atom": 10.87, "density_g_per_cm3": 6.78, "formation_energy_eV_per_atom": -0.847, "band_gap_eV": 0.0, "magnetic_order": "none"}, "structure": {"cell": {"a": 4.563, "c": 3.131}, "sites": [["Ru", "2a", 0, 0, 0], ["O", "4f", 0.3055, 0.3055, 0]], "relaxed_in": "RPBE", "starting_structure": "a measured one from the Crystallography Open Database", "before_relaxation": {"space_group": "P4_2/mnm", "cell": {"a": 4.492, "c": 3.107}, "sites": [["Ru", "2a", 0, 0, 0], ["O", "4f", 0.3058, 0.3058, 0]]}}, "measured": ["Measured at an unlisted temperature: a = 4.492 Å and c = 3.107 Å (Baur and Khan, Acta Crystallographica B, 1971; COD 9007541). The relaxed volume is 4.0% larger. In the measured cell, the relaxed fractional coordinates put every atom within 0.01 Å of its measured place."], "notes_on_the_results": {"notes": ["Relaxed RuO₂: space group P4_2/mnm, 6 atoms in the primitive cell, 10.87 Å³ per atom, 6.78 g/cm³", "Neighbours: Ru has 6 O (2 at 1.97 and 4 at 2.01 Å) [RuO₆ octahedron, angles 77 to 103°]. O has 3 Ru (1 at 1.97 and 2 at 2.01 Å). The shortest Ru–Ru distance is 3.13 Å.", "Formation energy: −0.847 eV per atom, from hcp Ru (space group P6_3/mmc) and O₂ molecules.", "Magnetism: no moments. No lower state came from starting with parallel or opposed spins.", "Band gap (RPBE): none, so it is a metal. The density of states at the Fermi level, averaged over about 0.1 eV, is 0.61 per eV per atom."]}, "run_times": {"this_calculation": ["RPBE single point, 13 runs: from 1 s (6 atoms, 320 k-points, light settings) to 44 s (12 atoms, 150 k-points, spin-polarised, light settings) on 4 vCPUs, summing to 2.1 min.", "RPBE relaxation (6 atoms, 588 k-points, 5 steps): 11 s on 4 vCPUs (AMD EPYC).", "RPBE single point with band energies (6 atoms, 648 k-points, bands at 301 k-points): 6 s on 4 vCPUs (AMD EPYC).", "Together these used 9.7 vCPU-minutes."]}}